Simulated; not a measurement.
{"formula": "BiCuPdSe3", "space_group": "P2_12_12_1", "property": "point defect", "of": {"defect": "Bi on Pd's site"}, "method": {"name": "HSE06 supercell at one k-point, with the atoms held where r²SCAN left them after a search in PBEsol, and corrected for its size", "program": "VASP 6.6.1, with our DFT code for the band gap and the permittivities, our DFT code for the step to the valence-band top, and pydefect 0.10.1 for the correction", "known_error": "This sort of defect wasn't checked systematically, but donors' levels deeper than 0.1 eV were 0.3 eV from measured ones on average, and anion vacancies' 0.5 eV. Any check of this hybrid's levels against measurement, here or in the notes, used r²SCAN's step from the supercell's highest filled level to the valence-band top. None was repeated with the hybrid's own step, which is used here. That step is calculated in our DFT code, and is taken to be the same in VASP."}, "notes": ["Charges from +3 to −1 were calculated, in a supercell of 48 atoms whose images lie 9.5 Å apart. There, at one mean-value k-point, away from Γ, VASP relaxed 19 defect structures with PBEsol, and then, with r²SCAN, the best at each charge that the defect held. A relaxation stops, often at its first step in the second functional, once it is predicted to gain under 4 meV more in the first or 8 meV in the second, and that gain is counted. One that runs out of steps may have up to 50 meV left. The size correction (after Kumagai and Oba) uses a static permittivity of 29 to 35 by axis, from our DFT code's perturbation theory with r²SCAN. That functional gives this crystal a direct gap of only 0.53 eV, so the permittivity is a rough one, from a coarse k-mesh that avoids the points of high symmetry.", "Only the nearest neighbours are listed, so longer bonds may be left out.", "The remaining notes are on the crystal's structure and ground state.", "r²SCAN puts Cu's and Ag's filled d levels too high, so such a compound's gap is typically 0.6 to 1.1 eV too narrow, and can close."], "caution": "Some of these results are doubtful; see the notes after them.", "values": {"host_band_gap_eV": 1.0, "stable_charges": [1, 0, -1], "transition_levels": [{"charges": "+1/0", "above_valence_band_eV": 0.47, "below_conduction_band_eV": 0.54}, {"charges": "0/-1", "above_valence_band_eV": 0.51, "below_conduction_band_eV": 0.49}]}, "structure": {"cell": {"a": 5.125, "b": 8.054, "c": 13.437}, "sites": [["Bi", "4a", 0.0879, 0.1216, 0.1326], ["Cu", "4a", 0.0301, 0.1147, 0.4393], ["Pd", "4a", 0.0068, 0.6342, 0.7503], ["Se", "4a", 0.2284, 0.1331, 0.9124], ["Se", "4a", 0.2331, 0.6331, 0.9142], ["Se", "4a", 0.2463, 0.3822, 0.7026]], "relaxed_in": "r²SCAN", "starting_structure": "a measured one from the Crystallography Open Database"}, "ground_state": {"method": "r²SCAN", "program": "our DFT code", "energy_above_hull_meV_per_atom": 0, "magnetic_order": "none"}, "notes_on_the_results": {"notes": ["VASP then ran HSE06 on three of the defect's structures and on the perfect cell, with the atoms held. Those are the states that were stable in r²SCAN or might become so, and the hybrid hasn't tested any other charge. The valence-band top is the perfect cell's highest level, moved by HSE06's own step from its k-point to the true top, and the gap of 1.0 eV is HSE06's by our DFT code. These values leave out spin–orbit coupling, which narrows the ground state's gap by 0.09 eV. The step from the perfect cell's highest filled level to the valence-band top is 0.14 eV, by two HSE06 runs in our DFT code on r²SCAN's structures: the perfect supercell at its one k-point, and the crystal's own cell on a k-mesh. Having only one k-point shifts that level, usually downwards through the exact exchange, and counting the step from it cancels that error.", "As the Fermi level rises through the gap, the defect's charge goes from +1 to 0, then −1. (+1/0) lies 0.47 eV above the valence-band top and 0.54 eV below the conduction-band bottom. (0/−1) lies 0.51 eV above the valence-band top and 0.49 eV below the conduction-band bottom.", "Counting from the valence-band top, the study from r²SCAN's energies, in the same gap, has (+1/−1) at 0.57 eV. Not all of that study's levels are settled.", "At a charge of +1, it has 4 Se at 2.77 to 2.87 Å and 1 Bi at 3.24 Å, where Pd had 4 Se at 2.46 to 2.50 Å and 1 Bi at 3.37 Å, and lies 0.5 Å off the site. At a charge of 0, with one unpaired electron and 32% of the atoms' spin on one Bi and one Se, it has 4 Se at 2.81 to 2.92 Å and 2 Bi at 3.31 to 3.35 Å, where Pd had 4 Se at 2.46 to 2.50 Å and 2 Bi at 3.27 to 3.37 Å. At a charge of −1, it has 4 Se at 2.83 to 2.93 Å and 2 Bi at 3.25 to 3.32 Å, where Pd had 4 Se at 2.46 to 2.50 Å and 2 Bi at 3.27 to 3.37 Å.", "Not every starting structure settled in the search for a distortion that traps an electron at a charge of +1, so a lower state at a charge of 0 may have been missed.", "The charge 0 is stable by only 0.02 eV, which is within this method's error, so it may not be stable at all.", "The remaining notes are on the crystal's structure and ground state.", "The ground state's band edges weren't searched for again with spin–orbit coupling, so its gap with that may be too wide."]}, "run_times": {"this_property": ["Our DFT code, HSE06 single point with band energies (24 atoms, 30 k-points, bands at 9 k-points): 12 min on 32 vCPUs (AMD EPYC).", "Our DFT code, r²SCAN single point with band energies (24 atoms, 54 k-points, bands at 4 k-points): 23 s on 16 vCPUs (AMD EPYC).", "Our DFT code, r²SCAN DFPT permittivity and Born charges with their ground state (24 atoms, 30 k-points): 36 min on 16 vCPUs (AMD EPYC).", "Our DFT code, r²SCAN DFPT Γ-point phonons with their ground state (24 atoms, 30 k-points): 6.2 h on 16 vCPUs (AMD EPYC).", "pydefect, finite-size charge corrections, 20 runs: 2 to 3 s each on 4 vCPUs (AMD EPYC), summing to 41 s.", "Our DFT code, HSE06 single point of the perfect supercell for the step to the valence-band top (48 atoms, 1 k-point): 34 s on 16 vCPUs (Intel Xeon).", "Our DFT code, HSE06 single point with band edges for the step to the valence-band top (24 atoms, 30 k-points): 3.1 min on 16 vCPUs (Intel Xeon).", "Its runs, timed or not, include those on the perfect crystal, and the semilocal search for the defect's structures."]}}